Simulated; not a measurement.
{"formula": "Na2Rh2NpS6", "space_group": "C2/m", "property": "magnetic ground state among collinear orders", "method": {"name": "r²SCAN", "program": "dft", "known_error": "On compounds of Ce, Yb and the actinides in our tests, it told rightly whether a magnet has a net moment or is an antiferromagnet in 29 of 41, and gave moments to 30 of 43 that have no magnetic order."}, "notes": ["The moments are spins alone, and a site's is that within a sphere whose radius is about 0.4 of its atom's shortest bond.", "A label such as S1 counts that element's sites, in the structure's order.", "A partly filled 5f shell has several states in r²SCAN, and a calculation can end in one that is up to 0.1 eV per atom above the lowest, with another gap and another ranking of the magnetic orders.", "The moments on neptunium are the spins alone, without the orbital moment, which opposes the spin and is usually as large or larger. The real moments on neptunium, and their order, may be quite different, or they may vanish.", "r²SCAN puts the filled 5f levels of neptunium too high and the empty ones too low, so the real gap may be much wider than r²SCAN's."], "caution": "Some of these results are doubtful; see the notes after them.", "values": {"magnetic_order": "antiferromagnetic", "kind_of_order_is_decided_in_this_method": false, "net_moment_μB_per_formula_unit": 0.0, "site_moments_μB": {"Np": [2.92, -2.92], "S1": [0.04, -0.04], "S2": [0.03, -0.03]}, "list_of_orders": [{"order": "the ground state's order (spins opposed in all of the Np–Np pairs at 6.07 Å, half at 6.18 Å and all at 7.15 Å)", "energy_meV_per_magnetic_atom": -5.1}, {"order": "spins opposed in all of the Np–Np pairs at 6.07 Å, half at 6.18 Å and none at 7.15 Å", "energy_meV_per_magnetic_atom": -4.9}, {"order": "spins opposed in none of the Np–Np pairs at 6.07 Å, all at 6.18 Å and all at 7.15 Å", "energy_meV_per_magnetic_atom": -4.0}, {"order": "spins opposed in none of the Np–Np pairs at 6.07 Å, none at 6.18 Å and all at 7.15 Å", "energy_meV_per_magnetic_atom": -0.2}, {"order": "parallel spins", "energy_meV_per_magnetic_atom": 0}]}, "structure": {"cell": {"a": 6.098, "b": 10.859, "c": 7.116, "beta": 106.36}, "sites": [["Na", "4g", 0, 0.1596, 0], ["Rh", "4h", 0, 0.3339, 0.5], ["Np", "2c", 0, 0, 0.5], ["S", "4i", 0.3011, 0, 0.2914], ["S", "8j", 0.2473, 0.1853, 0.704]], "relaxed_in": "r²SCAN", "starting_structure": "a calculated one from the Alexandria database"}, "ground_state": {"method": "r²SCAN", "program": "dft", "energy_above_hull_meV_per_atom": 17}, "notes_on_the_results": {"notes": ["By their coarse meshes of k-points, the list's energies can be several meV off.", "The magnetic order is undecided, since the orders that were compared may have ended in different structures or states. The values are for the one that ends lowest. Spins are opposed in all of the Np–Np pairs at 6.10 Å and in half at 6.23 Å. The spins form alternating (1 1 −1) layers, 4.7 Å apart. With its spins parallel, the net moment is 3.00 μB per formula unit, which counts the spin outside the spheres too.", "This is the lowest state found from seven collinear starts. The list's distances and energies, per Np, are from rougher runs with fewer k-points, on the structure relaxed from parallel spins. With the two compared states relaxed and with the full k-points, this state lies 64 meV per Np below parallel spins. The list leaves out further states, from +47 up.", "The spins lie far apart for so large a coupling. So the final difference probably comes from a distortion or a state that only one of the orders reached.", "Its bands and formation energy have no values with spin–orbit coupling, since the further runs for that didn't find the crystal's gap again, even without the coupling.", "The sizes of their spin moments in μB with the coupling, and in brackets without it, are: Np 2.76 (2.88)."]}}